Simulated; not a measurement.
{"material": "amorphous SiO₂/largely crystalline HfO₂ with an oxide layer of 75% Zr and 25% Nb", "family": "dipole layers between amorphous silica and largely crystalline hafnia", "design": {"dopant": "Nb", "codopant": "Zr", "share": 75}, "added_cations_1e14_per_cm2": {"Nb": 1.81, "Zr": 5.44}, "method": "Learned potentials made this structure. NEP89 quenched the two films, and PET-MAD relaxed them, and then, with every mass set to 25 u, melted the middle of the stack at 5000 K, held it at 3200 K for 4.5 ps, cooled it to 1400 K in 9 ps and then to 100 K, and relaxed it. r²SCAN at 500 eV (PAW, Γ point, dipole correction) then relaxed it for up to 12 steps, towards 0.12 eV/Å. Atoms tagged 0 stayed where the potentials put them, and those tagged 2 moved as one body. The undoped stacks' and crystalline oxides' values were calculated beforehand in the DFT code, with the same PAW files. A threshold shift is the vacuum step of a blank, which is the same stack with a layer of HfO₂, less this stack's.", "check_against_measurements": "This method missed its check: for six elements, differences between mean shifts were 0.32 V off, where 0.25 was allowed and predicting no change gives 0.44. That supports a large change's direction, and not its size. The other quantities are unchecked. No measured shift was compared for Nb. No measured shift was compared for Zr.", "limits": "There is no silicon channel, gate metal or fixed charge, and the layer was put at the interface by hand. The potentials have no explicit long-range electrostatics. PET-MAD's energies favour large dipoles more than r²SCAN's do, so it probably exaggerates differences between layers. The slab's free faces can set its gap. The melt's height is fixed by an assumed volume for each oxide, which the added thickness mostly repeats.", "note": "This is one small glass. Its step scatters from glass to glass by 0.6 to 1.2 V, depending on the layer, so only the mean of many is a prediction. A state's shares are as the DFT code divides it among the atoms, and another division would give other shares.", "zero_of_the_shifts": "The blank only adds HfO₂ to HfO₂, which should shift nothing, yet its vacuum step lies 0.26 ± 0.05 V from that of the stack with no layer, for an unknown cause. So the zero of these shifts is unsure by about that much, and those from the blank were mostly more negative than the measured ones. This layer's mean shift is negative from the blank and positive from the stack with no layer, so the calculation doesn't show which way it moves a threshold.", "threshold_shift_of_all_cells_V": {"mean": -0.087, "standard_error": 0.065, "cells": 128, "mean_from_the_stack_with_no_layer": 0.178}, "r2SCAN": {"vacuum_step_hafnia_less_silica_eV": -1.496, "slab_gap_eV": 3.727, "highest_filled_state_shares": {"O": 0.95, "Si": 0.0, "Hf": 0.05, "Nb": 0.0, "Zr": 0.0}, "lowest_empty_state_shares": {"O": 0.3, "Si": 0.02, "Hf": 0.0, "Nb": 0.64, "Zr": 0.03}, "threshold_shift_V": -0.184, "largest_force_left_eV_per_angstrom": 0.049, "dopants": {"Nb": {"effective_coordination_number": 4.37, "oxygen_bond_angstrom": 1.912, "share_of_its_oxygens_on_Si": 0.3, "share_of_its_oxygens_on_Hf": 0.4}, "Zr": {"effective_coordination_number": 5.16, "oxygen_bond_angstrom": 2.072, "share_of_its_oxygens_on_Si": 0.43, "share_of_its_oxygens_on_Hf": 0.3}}, "Si_O_Si_bridges": 41, "oxygens_on_one_Si": 14, "O_O_bonds": 0}, "structure_from_the_learned_potentials": {"cell_angstrom": [10.5, 10.5, 30.0], "elements": "O O Si O O Si O Si Si O O O Si O O O O O O O O O O Si O O O O O Si Si O Si Si O O O O Si O O O O Si Si O Si Si Si O O Si Si O Si O O O Si O O O Si O Si O O Si O O O Si O O Hf O O O Hf O Hf O O O O O O Hf O O Hf O O O O O Hf O Hf O Hf O Hf O Hf Hf O Hf Hf Hf O Hf O O Hf O O Hf O Hf O Hf O O O O O O O O Hf Hf O Hf O O O O Hf O Hf O O O O O O O O O O Nb O O O O O O O Zr Nb Zr O Zr Zr O O Zr Zr", "tags": "1011100100000111101111000110011001011110001000101000001011010010000110101212212112111221121111211222112222122221212121221122122111121112222112121111111111111111111111111", "positions_angstrom": [[6.403, 6.76, 11.208], [4.267, 9.809, 9.046], [8.069, 3.826, 13.449], [5.623, 4.506, 17.059], [8.06, 5.464, 13.222], [1.011, 0.326, 6.999], [6.202, 9.382, 7.126], [7.934, 9.477, 12.997], [4.406, 6.244, 7.468], [1.91, 1.123, 5.898], [3.037, 5.492, 7.858], [6.726, 3.792, 5.438], [10.164, 8.204, 6.886], [0.936, 6.223, 10.388], [0.327, 7.624, 17.267], [7.954, 2.928, 12.079], [9.585, 3.54, 13.937], [7.624, 4.59, 7.856], [2.332, 9.292, 10.662], [2.69, 0.747, 16.651], [4.037, 4.074, 10.792], [3.086, 1.333, 10.246], [8.337, 10.475, 8.116], [10.288, 6.881, 9.428], [7.386, 8.302, 9.165], [1.634, 3.88, 9.566], [7.749, 9.093, 11.457], [5.408, 3.419, 7.72], [9.9, 5.67, 8.422], [3.002, 8.685, 12.03], [5.119, 0.106, 13.196], [10.489, 1.35, 7.704], [3.357, 1.663, 6.424], [0.728, 4.621, 10.713], [8.288, 2.269, 6.785], [9.657, 4.199, 10.625], [1.174, 4.189, 12.257], [3.384, 7.107, 11.905], [7.593, 7.711, 10.632], [9.252, 4.658, 5.934], [2.946, 2.609, 7.705], [0.332, 9.541, 6.273], [6.708, 10.47, 13.4], [2.288, 4.052, 8.034], [7.985, 3.82, 6.466], [8.599, 2.178, 9.42], [8.301, 3.317, 10.544], [4.647, 9.438, 7.505], [2.843, 10.368, 9.565], [0.233, 6.815, 6.251], [1.908, 10.267, 8.223], [6.268, 4.406, 8.709], [8.918, 1.454, 8.023], [4.84, 5.424, 6.102], [4.204, 0.885, 16.007], [10.433, 8.205, 8.5], [7.306, 6.433, 15.645], [6.832, 3.992, 10.155], [7.622, 9.087, 7.78], [9.068, 7.032, 10.505], [4.16, 0.255, 6.652], [5.475, 5.844, 8.676], [7.166, 6.564, 14.01], [4.175, 7.852, 7.258], [10.364, 5.351, 6.89], [8.543, 8.26, 6.727], [1.026, 4.237, 7.032], [0.623, 4.074, 13.878], [4.835, 1.552, 12.456], [4.233, 2.712, 5.508], [3.123, 4.749, 16.099], [5.255, 3.833, 6.123], [0.097, 5.953, 19.284], [6.777, 0.755, 24.502], [7.151, 2.572, 20.424], [6.78, 4.255, 24.511], [1.526, 0.753, 24.502], [0.634, 10.192, 15.521], [2.821, 9.496, 24.133], [3.014, 4.259, 20.605], [7.152, 6.13, 20.478], [9.547, 2.503, 22.742], [5.738, 0.729, 20.858], [8.242, 0.763, 20.832], [5.684, 2.531, 19.073], [9.218, 7.755, 24.554], [6.825, 6.002, 22.55], [4.522, 4.305, 19.14], [5.718, 4.336, 20.868], [6.822, 9.505, 22.544], [1.774, 5.959, 20.419], [8.586, 4.41, 17.276], [3.026, 0.776, 20.398], [5.677, 7.695, 20.939], [6.826, 2.512, 22.548], [1.337, 2.934, 14.807], [9.898, 4.012, 18.86], [1.574, 5.999, 22.55], [2.824, 2.499, 24.136], [6.778, 7.756, 24.503], [7.143, 9.502, 20.475], [8.221, 4.423, 20.206], [8.073, 9.502, 24.128], [4.294, 9.498, 22.742], [0.16, 0.753, 23.028], [8.074, 2.501, 24.132], [4.147, 2.468, 15.628], [8.074, 6.002, 24.135], [2.822, 5.997, 24.137], [0.159, 7.752, 23.029], [3.967, 7.749, 24.56], [4.649, 0.699, 19.075], [3.972, 4.247, 24.562], [5.674, 9.379, 19.086], [5.408, 7.749, 23.032], [2.977, 7.747, 20.753], [4.296, 6.0, 22.749], [9.664, 0.73, 19.389], [1.525, 7.749, 24.505], [0.163, 4.252, 23.032], [3.214, 2.771, 18.553], [1.888, 9.52, 20.439], [9.218, 0.75, 24.553], [9.545, 9.503, 22.737], [5.761, 6.1, 18.911], [3.966, 0.744, 24.555], [1.576, 2.509, 22.549], [0.866, 4.395, 17.346], [0.471, 4.04, 20.795], [2.686, 7.792, 16.199], [4.382, 7.733, 19.327], [5.413, 4.252, 23.036], [5.237, 0.558, 17.15], [1.912, 2.521, 20.367], [0.503, 0.736, 20.927], [4.298, 2.502, 22.749], [1.572, 9.5, 22.546], [9.222, 4.25, 24.556], [5.408, 0.75, 23.03], [0.475, 7.915, 20.8], [9.759, 7.854, 19.08], [1.529, 4.252, 24.51], [0.593, 9.688, 18.82], [9.546, 6.002, 22.746], [3.153, 9.304, 18.689], [4.43, 9.45, 12.304], [1.98, 1.577, 12.668], [7.681, 8.066, 13.789], [6.81, 3.543, 14.427], [0.612, 2.247, 18.768], [8.555, 9.584, 18.916], [3.374, 2.508, 11.774], [3.989, 4.096, 13.222], [5.596, 6.088, 13.81], [4.381, 0.053, 14.638], [0.804, 5.535, 14.575], [8.29, 7.779, 20.76], [1.904, 9.077, 13.157], [8.577, 2.336, 18.911], [2.19, 2.977, 16.654], [7.209, 5.562, 17.268], [4.734, 5.686, 11.865], [3.151, 6.063, 18.819], [1.672, 9.276, 16.965], [1.555, 6.125, 16.32], [9.376, 10.172, 13.219], [8.092, 6.728, 18.519], [0.775, 0.11, 13.652], [4.947, 4.212, 14.976]]}, "structure_after_r2SCAN": {"cell_angstrom": [10.5, 10.5, 30.0], "elements": "O O Si O O Si O Si Si O O O Si O O O O O O O O O O Si O O O O O Si Si O Si Si O O O O Si O O O O Si Si O Si Si Si O O Si Si O Si O O O Si O O O Si O Si O O Si O O O Si O O Hf O O O Hf O Hf O O O O O O Hf O O Hf O O O O O Hf O Hf O Hf O Hf O Hf Hf O Hf Hf Hf O Hf O O Hf O O Hf O Hf O Hf O O O O O O O O Hf Hf O Hf O O O O Hf O Hf O O O O O O O O O O Nb O O O O O O O Zr Nb Zr O Zr Zr O O Zr Zr", "tags": "1011100100000111101111000110011001011110001000101000001011010010000110101212212112111221121111211222112222122221212121221122122111121112222112121111111111111111111111111", "positions_angstrom": [[6.528, 6.823, 11.234], [4.267, 9.809, 9.046], [8.371, 3.863, 13.388], [6.163, 4.597, 16.927], [8.332, 5.48, 13.066], [1.011, 0.326, 6.999], [6.202, 9.382, 7.126], [8.113, 9.548, 12.915], [4.406, 6.244, 7.468], [1.91, 1.123, 5.898], [3.037, 5.492, 7.858], [6.726, 3.792, 5.438], [10.164, 8.204, 6.886], [0.976, 6.232, 10.355], [0.946, 7.708, 17.082], [8.098, 2.933, 12.066], [9.9, 3.577, 13.829], [7.624, 4.59, 7.856], [2.375, 9.294, 10.666], [3.144, 0.851, 16.631], [4.134, 4.071, 10.688], [3.098, 1.349, 10.223], [8.337, 10.475, 8.116], [10.288, 6.881, 9.428], [7.386, 8.302, 9.165], [1.685, 3.864, 9.552], [7.921, 9.21, 11.363], [5.408, 3.419, 7.72], [9.9, 5.67, 8.422], [3.146, 8.637, 11.965], [5.263, 0.1, 13.058], [10.489, 1.35, 7.704], [3.357, 1.663, 6.424], [0.822, 4.632, 10.689], [8.288, 2.269, 6.785], [9.757, 4.188, 10.624], [1.427, 4.164, 12.168], [3.539, 7.066, 11.801], [7.679, 7.784, 10.633], [9.252, 4.658, 5.934], [2.946, 2.609, 7.705], [0.332, 9.541, 6.273], [6.848, 10.487, 13.318], [2.288, 4.052, 8.034], [7.985, 3.82, 6.466], [8.599, 2.178, 9.42], [8.374, 3.342, 10.527], [4.647, 9.438, 7.505], [2.852, 10.379, 9.56], [0.233, 6.815, 6.251], [1.908, 10.267, 8.223], [6.268, 4.406, 8.709], [8.918, 1.454, 8.023], [4.84, 5.424, 6.102], [4.591, 0.971, 15.857], [10.433, 8.205, 8.5], [7.768, 6.471, 15.474], [6.893, 4.038, 10.163], [7.622, 9.087, 7.78], [9.119, 7.049, 10.529], [4.16, 0.255, 6.652], [5.475, 5.844, 8.676], [7.448, 6.585, 13.862], [4.175, 7.852, 7.258], [10.364, 5.351, 6.89], [8.543, 8.26, 6.727], [1.026, 4.237, 7.032], [0.932, 4.124, 13.806], [4.972, 1.528, 12.296], [4.233, 2.712, 5.508], [3.601, 4.865, 15.956], [5.255, 3.833, 6.123], [0.813, 6.067, 19.177], [7.617, 0.863, 24.304], [7.895, 2.654, 20.235], [7.62, 4.362, 24.313], [2.366, 0.861, 24.304], [1.076, 10.271, 15.452], [3.661, 9.603, 23.935], [3.774, 4.355, 20.454], [7.923, 6.235, 20.279], [10.387, 2.611, 22.544], [6.54, 0.843, 20.652], [9.034, 0.85, 20.653], [6.426, 2.617, 18.866], [10.058, 7.863, 24.356], [7.665, 6.109, 22.352], [5.243, 4.4, 18.964], [6.497, 4.426, 20.67], [7.662, 9.613, 22.346], [2.542, 6.068, 20.234], [9.158, 4.442, 17.115], [3.805, 0.871, 20.155], [6.481, 7.816, 20.728], [7.666, 2.619, 22.35], [1.701, 3.084, 14.79], [10.575, 4.142, 18.695], [2.414, 6.107, 22.352], [3.664, 2.607, 23.938], [7.618, 7.864, 24.305], [7.896, 9.606, 20.266], [8.975, 4.519, 20.065], [8.913, 9.609, 23.93], [5.134, 9.605, 22.544], [1.0, 0.861, 22.83], [8.914, 2.609, 23.934], [4.51, 2.539, 15.471], [8.914, 6.11, 23.937], [3.662, 6.104, 23.939], [0.999, 7.86, 22.831], [4.807, 7.857, 24.362], [5.396, 0.814, 18.856], [4.812, 4.355, 24.364], [6.399, 9.507, 18.88], [6.248, 7.857, 22.834], [3.778, 7.863, 20.599], [5.136, 6.107, 22.551], [10.408, 0.824, 19.195], [2.366, 7.856, 24.307], [1.003, 4.36, 22.834], [3.905, 2.922, 18.367], [2.655, 9.612, 20.226], [10.058, 0.857, 24.355], [10.385, 9.611, 22.538], [6.5, 6.19, 18.73], [4.806, 0.852, 24.357], [2.416, 2.617, 22.351], [1.409, 4.593, 17.185], [1.241, 4.119, 20.585], [3.231, 7.872, 15.904], [5.124, 7.834, 19.144], [6.253, 4.359, 22.838], [5.748, 0.655, 16.883], [2.67, 2.629, 20.153], [1.299, 0.866, 20.704], [5.139, 2.609, 22.55], [2.412, 9.608, 22.348], [10.062, 4.358, 24.358], [6.248, 0.857, 22.832], [1.274, 8.021, 20.612], [10.475, 7.938, 18.919], [2.369, 4.36, 24.312], [1.304, 9.761, 18.649], [10.386, 6.11, 22.548], [3.841, 9.315, 18.461], [4.572, 9.419, 12.202], [2.161, 1.561, 12.687], [7.897, 8.097, 13.628], [7.195, 3.604, 14.45], [1.349, 2.385, 18.503], [9.278, 9.691, 18.721], [3.499, 2.532, 11.719], [4.318, 4.097, 13.126], [5.878, 6.1, 13.747], [4.542, 0.085, 14.512], [1.139, 5.629, 14.38], [9.073, 7.878, 20.563], [2.089, 8.963, 13.148], [9.317, 2.433, 18.752], [2.638, 3.052, 16.588], [7.811, 5.617, 17.104], [4.905, 5.652, 11.781], [3.905, 6.166, 18.671], [2.287, 9.345, 16.773], [2.067, 6.24, 16.034], [9.552, 10.214, 13.206], [8.816, 6.781, 18.314], [1.007, 0.056, 13.568], [5.327, 4.304, 14.9]]}, "run_times": ["melt and quench of 2 cells with the learned potential PET-MAD, 64 runs (169 atoms): 2,537 to 5,374 s each on 4 vCPUs (AMD EPYC, Intel Xeon).", "r²SCAN relaxation, 128 runs (169 atoms): 93 to 1,081 s each on 16 vCPUs (AMD EPYC, Intel Xeon).", "HSE06 single point, 4 runs (169 atoms): 486 to 819 s each on 16 vCPUs (AMD EPYC, Intel Xeon)."]}